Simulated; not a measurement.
{"formula": "CaCO3", "space_group": "Pnma", "property": "the electronic and static permittivities, Born charges and optical vibrations at Γ", "method": {"name": "the dielectric response, starting from the crystal as relaxed in PBE0", "program": "our DFT code", "run_in": "PBE0", "as_run": ["Our DFT code calculated the response to a field and the vibrations at Γ by perturbation theory in PBE0, for the relaxed crystal. The force constants come from a coarser k-mesh than usual, and are corrected by the change that r²SCAN shows between the two."], "by_quantity": ["birefringence: PBE0, of the electrons alone, at long wavelengths; in size", "refractive index: PBE0, of the electrons alone, at long wavelengths"], "in_general": "Perturbation theory gives the electronic permittivity and, except in most magnets, the Born charges. Where it can't take the ground state's functional, another stands in. Harmonic vibrations give the ions' part. Against measurements, r²SCAN's electronic permittivity was typically 5% off (HSE06's 2%), at worst 31% high or 66% low, and the top frequency 3%. Across 120 crystals, r²SCAN's static permittivity was typically 4% off below 20, and 21% above. Our DFT code gives the electrons' response and force constants. A repeat uses VASP. Our own scripts take slopes where runs give only forces or Berry phases, impose symmetry and sum rules, find the modes, and apply Gonze and Lee's formulas."}, "notes": ["Our DFT code calculated the response to a field and the vibrations at Γ by perturbation theory in PBE0, for the relaxed crystal. The force constants come from a coarser k-mesh than usual, and are corrected by the change that r²SCAN shows between the two."], "values": {"electronic_permittivity": 2.64, "static_permittivity": 10.2, "refractive_index": 1.624, "birefringence": 0.146, "lowest_optical_vibration_at_Γ_in_cm⁻¹": 72, "highest_vibration_at_Γ_without_the_longitudinal_shift_in_cm⁻¹": 1635, "highest_vibration_at_Γ_with_the_longitudinal_shift_in_cm⁻¹": 1646}, "structure": {"cell": {"a": 5.76, "b": 4.962, "c": 7.967}, "sites": [["Ca", "4c", 0.2409, 0.25, 0.085], ["C", "4c", 0.0835, 0.25, 0.7383], ["O", "4c", 0.0924, 0.25, 0.5787], ["O", "8d", 0.0859, 0.0271, 0.8195]], "relaxed_in": "PBE0", "starting_structure": "a measured one from the Crystallography Open Database"}, "notes_on_the_results": {"notes": ["Electronic permittivity ε∞, with the ions held: 2.33 along a, 2.79 along b and 2.79 along c, with a mean of 2.64. Well below the gap and above the vibrations, the mean gives a refractive index of 1.624, and the birefringence is 0.146.", "Born charges in e, as means over directions: Ca +2.46, C +2.08 (principal values +0.49, +2.83 and +2.91), O1 −1.49 (principal values −2.32, −1.23 and −0.93), O2 −1.52 (principal values −2.35, −1.29 and −0.93).", "Static permittivity, with the ions free and the cell held: 7.33 along a, 14.7 along b and 8.64 along c, with a mean of 10.2. Of the 7.58 that the ions add to the mean, 2.10 comes from the vibration at 197 cm⁻¹ (kinetic energy 52% Ca and 43% O), 1.72 from that at 72 cm⁻¹ (92% O) and 1.47 from that at 198 cm⁻¹ (58% Ca and 34% O). The polar vibrations' mean frequency, weighted by what each adds and taken over inverse squares, is 127 cm⁻¹.", "Optical vibrations at Γ, without the longitudinal shift, run from 72 to 1635 cm⁻¹, and number 57. The lowest one's kinetic energy is 92% O, and the highest one's 71% C and 29% O. With the field that a long polar wave brings, the highest frequency in any direction is 1646 cm⁻¹."]}, "run_times": {"this_calculation": ["Our DFT code, PBE0 DFPT Γ-point phonons with their ground state (20 atoms, 24 k-points): 11 min on 16 vCPUs (AMD EPYC).", "Our DFT code, r²SCAN DFPT Γ-point phonons with their ground state, 2 runs (20 atoms): 58 s (24 k-points) and 1.7 min (54 k-points) on 16 vCPUs (AMD EPYC).", "Our DFT code, PBE0 single point (20 atoms, 12 k-points): 12 s on 16 vCPUs (AMD EPYC).", "Our DFT code, PBE0 DFPT permittivity and Born charges with their ground state (20 atoms, 12 k-points): 2.7 min on 16 vCPUs (AMD EPYC).", "Together these used 4.3 vCPU-hours."]}}